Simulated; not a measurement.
{"formula": "W2O2(PO4)(P2O7)", "space_group": "P-1", "property": "magnetic ground state among collinear orders", "method": {"name": "r²SCAN+U (U = 3 eV on W)", "program": "dft", "known_error": "On oxides and halides with a U in our tests, it told rightly whether a magnet has a net moment or is an antiferromagnet in 158 of 184, missed measured ordered moments by 0.3 μB on average, and gave an order to 10 of 11 that really have none. Its competing phases and elements may have used any of our builds. Put on one zero, their energies agreed within 0.13 meV per atom in nine of ten, but about one magnetic run in fifty ended in another state."}, "notes": ["The moments are spins alone, and a site's is that within a sphere whose radius is about 0.4 of its atom's shortest bond. That holds only a third to three quarters of a 4d or 5d ion's spin.", "A label such as W2 counts that element's sites, in the structure's order.", "The values with spin–orbit coupling rest on a further run, with no atom moved and the spins started along c. All the others leave it out.", "The gap in r²SCAN+U may be too narrow, but a U on Mo or W can also open a gap in a crystal that is really a metal.", "The magnetic orders were compared without spin–orbit coupling, which is strong on W, and can change which is lowest.", "A U can give moments to a compound with one d electron that really has none, as it does the metal SrVO₃, and VO₂, whose ions really pair."], "caution": "Some of these results are doubtful; see the notes after them.", "values": {"magnetic_order": "ferromagnetic", "kind_of_order_is_decided_in_this_method": false, "net_moment_μB_per_formula_unit": 1.0, "magnetisation_T": 0.045, "site_moments_μB": {"W2": 0.34, "O11": -0.08}, "with_spin_orbit": {"sizes_of_spin_moments_μB": {"W": {"from": 0.0, "to": 0.33}}, "net_spin_moment_μB_per_formula_unit": 0.98}, "without_it_on_the_same_k_points": {"sizes_of_spin_moments_μB": {"W": {"from": 0.0, "to": 0.34}}, "net_spin_moment_μB_per_formula_unit": 1.0}, "list_of_orders": [{"order": "parallel spins", "energy_meV_per_magnetic_atom": 0}, {"order": "spins opposed in none of the W2–W2 pairs at 4.68 Å, none at 5.11 Å, none at 5.56 Å and all at 9.57 Å", "energy_meV_per_magnetic_atom": 0.0}, {"order": "spins opposed in none of the W2–W2 pairs at 4.68 Å, none at 5.11 Å, all at 5.56 Å and all at 9.57 Å", "energy_meV_per_magnetic_atom": 0.1}, {"order": "spins opposed in all of the W2–W2 pairs at 4.68 Å, none at 5.11 Å, all at 5.56 Å and none at 9.57 Å", "energy_meV_per_magnetic_atom": 0.1}]}, "structure": {"cell": {"a": 6.348, "b": 7.489, "c": 11.429, "alpha": 77.28, "beta": 86.43, "gamma": 78.12}, "sites": [["W", "2i", 0.1949, 0.2021, 0.1005], ["W", "2i", 0.2477, 0.1957, 0.5973], ["P", "2i", 0.1161, 0.4576, 0.3212], ["P", "2i", 0.2577, 0.7861, 0.3327], ["P", "2i", 0.2719, 0.9473, 0.8857], ["O", "2i", 0.0723, 0.7913, 0.4232], ["O", "2i", 0.1059, 0.8214, 0.8909], ["O", "2i", 0.1115, 0.4615, 0.6497], ["O", "2i", 0.1335, 0.3512, 0.2184], ["O", "2i", 0.179, 0.3752, 0.9769], ["O", "2i", 0.2337, 0.1154, 0.7842], ["O", "2i", 0.2476, 0.334, 0.425], ["O", "2i", 0.2398, 0.6232, 0.2641], ["O", "2i", 0.2407, 0.9648, 0.2399], ["O", "2i", 0.2553, 0.0066, 0.0074], ["O", "2i", 0.3265, 0.9718, 0.5847], ["O", "2i", 0.4716, 0.7254, 0.3944], ["O", "2i", 0.4953, 0.8209, 0.8809]], "relaxed_in": "r²SCAN+U (U = 3 eV on W)", "starting_structure": "a calculated one from the Materials Project"}, "ground_state": {"method": "r²SCAN+U", "program": "dft", "energy_above_hull_meV_per_atom": 6}, "notes_on_the_results": {"notes": ["By their coarse meshes of k-points, the list's energies can be several meV off.", "The lowest orders that were compared lie within 1 meV per magnetic atom of each other, so in this method the crystal would order only below about 10 K, if at all, unless other pairs of spins couple more strongly.", "The magnetic order is undecided, since the lowest states are too close to rank with confidence. One of them has opposed spins and no net moment, and the values are for another.", "This is the lowest state found from 17 collinear starts. The list's distances and energies, per magnetic atom, are from rougher runs with fewer k-points, on the structure relaxed from parallel spins. With the full k-points, and relaxed only where that promised a gain, the best other state lies within 0.1 meV per magnetic atom of it. In the rougher runs, an opposed order at +0.3 meV per magnetic atom has a gap in r²SCAN+U that is 0.09 eV wider than parallel spins'. The list leaves out further states, from +0.1 up. The atoms that count as magnetic here are half of the W.", "The electrons with a U may settle in several states, and this is the lowest that a search found in this cell."]}}